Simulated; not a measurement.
{"property": "core-level binding energies and their shifts (XPS)", "surface": "bare AlN(10-10)", "species": "W(CO)6 (hexacarbonyltungsten), after a reaction on the surface. It is split into C6O5W (bonded to the surface's Al and N) and O (bonded to the surface's Al). Within the adsorbate 1 C–O bond opened. Within the slab 2 Al–N bonds opened.", "structure_from": "r²SCAN+rVV10 in our DFT code relaxed it, after a search with a learned potential. That search was for the whole adsorbate and met this product on the way, so other products may lie lower, and the barrier to it wasn't calculated. In that functional it lies at -6.17 eV from the clean slab and the free adsorbate.", "series": ["Core levels of the products of the adsorption of compounds of W on bare AlN(10-10), changing the ligands", "Core levels of the products of the adsorption of W(CO)6 on the bare nonpolar faces of hexagonal semiconductors, changing the compound"], "slab": "The slab was cut from the bulk crystal, with 4 bilayers and a bare, relaxed back. The lowest 2 are held. Here its cell has 48 Al, 48 N, W, 6 C and 6 O in all, on 0.93 nm², which makes 1.08 of the added species per nm².", "definition": "A binding energy is the energy that takes one electron out of that atom's core shell, with the other electrons relaxed and the nuclei held, as in the main line of an X-ray photoelectron spectrum (XPS). It counts from the clean face's vacuum level, with the substrate's own lines held where they are on the clean face, as spectra are aligned in practice. A measured spectrum counts from the sample's Fermi level, and so lies several eV lower, so it's the distances between the lines here, the substrate's included, that compare with one. A shift is this line less the other, so that a positive one is a higher binding energy. Its initial-state part is the change in the depth of the shell's Kohn–Sham level without a hole, and its final-state part is the rest, which is negative where the hole is better screened. Satellites, multiplets and vibrations are left out.", "method": "Plane-wave PAW DFT in VASP 6.6.1, in r²SCAN, HSE06 and PBEsol, all on that one structure, with a cutoff of 450 eV, real-space projectors, Gaussian smearing of 0.05 eV, the Γ point, and the Coulomb kernel cut off across the vacuum. The PAW files are Al_GW, N_GW, W_sv_GW, C and O. Each energy is the difference of two self-consistent total energies, with and without the hole (ΔSCF). The hole is spherical and has no spin, and the rest of the core is frozen. The runs have no spin. The electron leaves the slab. Our own classical correction turns the thin slab, with a hole in every cell, into a thick solid with one hole. It treats the hole as a charge in a layered dielectric (after Komsa and Pasquarello, Phys. Rev. Lett. 110, 095505, 2013), whose permittivity is the slab's own answer to a field in r²SCAN. With a hole the bands' fillings are held, with few or no empty bands, so VASP's warnings of too few bands and of their order are expected. The energy is minimised until a step gains under 3 meV, or for at most 16 steps (twice, if those still gain over 30), in PBEsol from the ground state's orbitals, and then in each other functional from the last one's. That aims at the state which grows out of the ground state, though where the hole pulls an empty level down, electrons can drift into it. Charges are Bader's, from critic2, and count the hole's own. They're only a rough guide to a shift, since a hole makes its atom's basin swell, and the border between two atoms of one element moves easily. So a species' gain of Bader electrons overstates what the hole draws from the slab, most of all where its atom is bonded to the surface. A bond here is a distance within about 0.4 Å of the sum of two covalent radii.", "scale": "The calculation gives only differences, so each functional is made to match one measured line of each element, which no shift depends on: W 4f7/2 at 31.4 eV from the Fermi level in tungsten (as given by the X-Ray Data Booklet), with HSE06 made to match r²SCAN on a smaller cell of it; O 1s at 539.9 eV in H2O gas (as given by Ozaki et al., 2016); C 1s at 290.84 eV in CH4 gas (as given by Wang and Chong, 2025); Al 2p3/2 at 72.7 eV from the Fermi level in aluminium (as given by Preobrajenski et al., 2021), with HSE06 made to match r²SCAN on AlCl3 gas instead; N 1s at 405.52 eV in NH3 gas (as given by Jana and Herbert, 2023). ", "known_errors": "Our lab check was on OH, water and small molecules on oxides, half of them on TiO₂. r²SCAN missed 14 measured shifts between two lines of one element in one sample by 0.30 eV on average, or 11% of their mean size (HSE06 by 0.31 eV and PBEsol by 0.29 eV), and by 1.1 at most, and had the right sign in 14 of the 14 of 0.2 eV or more. It missed 4 distances between lines of unlike elements by 0.34 eV on average, or 0.16% (HSE06 by 0.26 eV and PBEsol by 0.53 eV), and by 0.5 at most. That met our own marks. It had no case like this one, with such a species on this sort of substrate, so these values' errors may be larger. A transition metal's own line in a compound is less sure: r²SCAN missed 6 measured shifts of Ti, Cr, Fe and Co between gases by 0.45 eV on average, or 18% (HSE06 by 0.30 eV). The scale of W and Al is set in a metallic crystal, and carries over to other materials less well. On such scales r²SCAN's binding energies of gases were off from measurements by -0.1 to +0.1 eV for Sn, -1.2 to -0.3 eV for Ti, -1.1 to -0.3 eV for Cr, +0.3 to +0.4 eV for Fe and +0.2 to +0.9 eV for Co (at most 0.3%), and no other element was tested. A distance between such a line and another element's has that error too, and shifts between like compounds should be surer. On the molecules by which we chose the PAW files, r²SCAN's shifts differed on average from those of all-electron PySCF, whose whole core relaxes, by 0.07 eV for W (1%; 4 molecules; 0.03 eV in the final-state part alone), 0.03 eV for O (2%; 8 molecules; 0.05 eV in the final-state part alone), 0.05 eV for C (1%; 10 molecules; 0.03 eV in the final-state part alone), 0.15 eV for Al (6%; 6 molecules; 0.09 eV in the final-state part alone) and 0.04 eV for N (1%; 8 molecules; 0.02 eV in the final-state part alone). In tests on a few insulators and semiconductors, a line moved by 0.03 eV on average and 0.16 at most with the holes twice as far apart, at the same coverage (21 holes, in PBEsol); by 0.03 eV on average and 0.10 at most with a thicker slab (9 holes, in PBEsol); by 0.01 eV on average and 0.08 at most with a finer k-mesh (15 holes, in PBEsol); by 0.03 eV on average and 0.13 at most with a cutoff of 600 eV and exact projectors (9 holes, in r²SCAN). Between our thin slabs of one compound, the distance of the substrate's own lines from each other varies by up to about 0.4 eV (0.7 in SrTiO₃). No shift of a surface species from a free molecule was checked against measurements, and such a one also has the error of the face's vacuum level. The lines are for this coverage, and include the field of the species in the other cells. In three PBEsol tests outside metals, a quarter of the coverage moved a line by 0.14 to 0.37 eV, or 14 to 27% of the species' change to the vacuum level. A line also depends on its structure: bonds 0.02 Å shorter moved one molecule's Hf 4f by 0.22 eV.", "substrate": {"about": "Its own lines are of a hole on one atom near the clean slab's middle, which is only 4 Å under its outermost atoms, moved by their initial-state shifts to the mean of that element's atoms there.", "binding_energy_eV": {"Al 2p3/2": {"r²SCAN": 77.53, "HSE06": 77.4, "PBEsol": 77.48}, "N 1s": {"r²SCAN": 401.11, "HSE06": 401.12, "PBEsol": 401.35}}, "electronic_permittivity_in_the_slab's_middle_in_r²SCAN": 4.3, "change_of_the_vacuum_level_from_the_clean_face's_in_r²SCAN_eV": 0.43}, "lines": [{"line": "W 4f7/2", "atom": "W1", "which_is": "W in C6O5W, bonded to 6 C, and to Al of the surface", "atoms_like_it_with_itself": 1, "bond_lengths_ang": {"C": [1.93, 2.03, 2.04, 2.1, 2.11, 2.23], "surface Al": [3.02]}, "height_over_the_clean_face's_outermost_heavy_atom_ang": 2.9, "binding_energy_eV": {"r²SCAN": 36.67, "HSE06": 36.47, "PBEsol": 36.59}, "in_r²SCAN": {"bader_charge_without_and_with_the_hole_e": [1.54, 1.24], "species'_gain_of_bader_electrons_with_the_hole": 0.31, "correction_for_the_hole's_images_already_included_eV": 3.93}}, {"line": "O 1s", "atom": "O2", "which_is": "O, bonded to 3 Al of the surface", "atoms_like_it_with_itself": 1, "bond_lengths_ang": {"surface Al": [1.79, 1.83, 1.83]}, "height_over_the_clean_face's_outermost_heavy_atom_ang": -0.2, "binding_energy_eV": {"r²SCAN": 536.29, "HSE06": 536.18, "PBEsol": 536.34}, "in_r²SCAN": {"bader_charge_without_and_with_the_hole_e": [-1.69, -0.96], "species'_gain_of_bader_electrons_with_the_hole": 0.06, "correction_for_the_hole's_images_already_included_eV": 3.57}}, {"line": "C 1s", "atom": "C3", "which_is": "C in C6O5W, bonded to O and W, and to N of the surface", "atoms_like_it_with_itself": 1, "bond_lengths_ang": {"O": [1.28], "W": [2.23], "surface N": [1.4]}, "height_over_the_clean_face's_outermost_heavy_atom_ang": 1.3, "doubt": "Its energy was slow to settle, probably as electrons drifted into a level that the hole pulls down. So every functional's value may include some or all of that transfer, and a measured line may be split, or lie higher. ", "binding_energy_eV": {"r²SCAN": 291.71, "HSE06": 292.02, "PBEsol": 291.74}, "in_r²SCAN": {"bader_charge_without_and_with_the_hole_e": [0.97, 0.09], "species'_gain_of_bader_electrons_with_the_hole": 0.85, "correction_for_the_hole's_images_already_included_eV": 3.79}}, {"line": "O 1s", "atom": "O4", "which_is": "O in C6O5W, bonded to C, and to Al of the surface", "atoms_like_it_with_itself": 1, "bond_lengths_ang": {"C": [1.28], "surface Al": [1.9]}, "height_over_the_clean_face's_outermost_heavy_atom_ang": 1.5, "binding_energy_eV": {"r²SCAN": 536.91, "HSE06": 536.87, "PBEsol": 536.97}, "in_r²SCAN": {"bader_charge_without_and_with_the_hole_e": [-1.35, -0.8], "species'_gain_of_bader_electrons_with_the_hole": 0.31, "correction_for_the_hole's_images_already_included_eV": 3.75}}, {"line": "O 1s", "atom": "O5", "which_is": "O in C6O5W, bonded to C, and to Al of the surface", "atoms_like_it_with_itself": 1, "bond_lengths_ang": {"C": [1.21], "surface Al": [1.94]}, "height_over_the_clean_face's_outermost_heavy_atom_ang": 1.8, "binding_energy_eV": {"r²SCAN": 537.97, "HSE06": 537.86, "PBEsol": 538.01}, "in_r²SCAN": {"bader_charge_without_and_with_the_hole_e": [-1.32, -0.81], "species'_gain_of_bader_electrons_with_the_hole": 0.26, "correction_for_the_hole's_images_already_included_eV": 3.86}}, {"line": "C 1s", "atom": "C6", "which_is": "C in C6O5W, bonded to W, and to N of the surface", "atoms_like_it_with_itself": 1, "bond_lengths_ang": {"W": [2.11], "surface N": [1.18]}, "height_over_the_clean_face's_outermost_heavy_atom_ang": 2.3, "doubt": "Its energy was slow to settle, probably as electrons drifted into a level that the hole pulls down. So every functional's value may include some or all of that transfer, and a measured line may be split, or lie higher. ", "binding_energy_eV": {"r²SCAN": 290.4, "HSE06": 290.69, "PBEsol": 290.43}, "in_r²SCAN": {"bader_charge_without_and_with_the_hole_e": [0.64, -0.34], "species'_gain_of_bader_electrons_with_the_hole": 1.47, "correction_for_the_hole's_images_already_included_eV": 3.86}}, {"line": "O 1s", "atom": "O7", "which_is": "O in C6O5W, bonded to C", "atoms_like_it_with_itself": 2, "bond_lengths_ang": {"C": [1.14]}, "height_over_the_clean_face's_outermost_heavy_atom_ang": 5.2, "binding_energy_eV": {"r²SCAN": 537.92, "HSE06": 537.93, "PBEsol": 537.93}, "in_r²SCAN": {"bader_charge_without_and_with_the_hole_e": [-1.14, -0.68], "species'_gain_of_bader_electrons_with_the_hole": 0.29, "range_of_the_like_atoms'_initial-state_shifts_from_this_one_eV": [0.0, 0.21], "correction_for_the_hole's_images_already_included_eV": 4.06}}, {"line": "O 1s", "atom": "O8", "which_is": "O in C6O5W, bonded to C", "atoms_like_it_with_itself": 1, "bond_lengths_ang": {"C": [1.14]}, "height_over_the_clean_face's_outermost_heavy_atom_ang": 5.1, "doubt": "Its energy was slow to settle, probably as electrons drifted into a level that the hole pulls down. So every functional's value may include some or all of that transfer, and a measured line may be split, or lie higher. ", "binding_energy_eV": {"r²SCAN": 538.73, "HSE06": 538.84, "PBEsol": 538.67}, "in_r²SCAN": {"bader_charge_without_and_with_the_hole_e": [-1.11, -0.67], "species'_gain_of_bader_electrons_with_the_hole": 0.32, "correction_for_the_hole's_images_already_included_eV": 4.0}}, {"line": "C 1s", "atom": "C9", "which_is": "C in C6O5W, bonded to O and W", "atoms_like_it_with_itself": 4, "bond_lengths_ang": {"O": [1.14], "W": [2.03]}, "height_over_the_clean_face's_outermost_heavy_atom_ang": 3.4, "doubt": "Its energy was slow to settle, probably as electrons drifted into a level that the hole pulls down. So every functional's value may include some or all of that transfer, and a measured line may be split, or lie higher. ", "binding_energy_eV": {"r²SCAN": 291.77, "HSE06": 292.16, "PBEsol": 291.76}, "in_r²SCAN": {"bader_charge_without_and_with_the_hole_e": [0.9, 0.32], "species'_gain_of_bader_electrons_with_the_hole": 0.33, "range_of_the_like_atoms'_initial-state_shifts_from_this_one_eV": [-0.2, 0.47], "correction_for_the_hole's_images_already_included_eV": 3.93}}, {"line": "Al 2p3/2", "atom": "Al10", "which_is": "surface Al bonded to 3 N, and to O of the species", "atoms_like_it_with_itself": 5, "bond_lengths_ang": {"N": [1.8, 1.87, 1.88], "species O": [1.94]}, "height_over_the_clean_face's_outermost_heavy_atom_ang": 0.0, "binding_energy_eV": {"r²SCAN": 78.15, "HSE06": 78.03, "PBEsol": 78.07}, "shifts": [{"from": "the substrate's own line", "eV": {"r²SCAN": 0.62, "HSE06": 0.63, "PBEsol": 0.59}, "initial-state_part_in_r²SCAN_eV": 0.5, "final-state_part_in_r²SCAN_eV": 0.12}], "in_r²SCAN": {"bader_charge_without_and_with_the_hole_e": [2.42, 2.72], "range_of_the_like_atoms'_initial-state_shifts_from_this_one_eV": [-0.42, 0.54], "correction_for_the_hole's_images_already_included_eV": 3.6}}, {"line": "N 1s", "atom": "N11", "which_is": "surface N bonded to Al, and to C of the species", "atoms_like_it_with_itself": 1, "bond_lengths_ang": {"Al": [1.88], "species C": [1.18]}, "height_over_the_clean_face's_outermost_heavy_atom_ang": 1.9, "binding_energy_eV": {"r²SCAN": 403.15, "HSE06": 403.23, "PBEsol": 403.21}, "shifts": [{"from": "the substrate's own line", "eV": {"r²SCAN": 2.05, "HSE06": 2.1, "PBEsol": 1.85}, "initial-state_part_in_r²SCAN_eV": 1.81, "final-state_part_in_r²SCAN_eV": 0.24}], "in_r²SCAN": {"bader_charge_without_and_with_the_hole_e": [-1.6, -1.33], "correction_for_the_hole's_images_already_included_eV": 3.86}}, {"line": "Al 2p3/2", "atom": "Al12", "which_is": "surface Al bonded to 3 N, and to W of the species", "atoms_like_it_with_itself": 1, "bond_lengths_ang": {"N": [1.85, 1.86, 1.93], "species W": [3.02]}, "height_over_the_clean_face's_outermost_heavy_atom_ang": 0.1, "binding_energy_eV": {"r²SCAN": 78.66, "HSE06": 78.59, "PBEsol": 78.57}, "shifts": [{"from": "the substrate's own line", "eV": {"r²SCAN": 1.13, "HSE06": 1.19, "PBEsol": 1.09}, "initial-state_part_in_r²SCAN_eV": 1.39, "final-state_part_in_r²SCAN_eV": -0.26}], "in_r²SCAN": {"bader_charge_without_and_with_the_hole_e": [2.33, 2.22], "correction_for_the_hole's_images_already_included_eV": 3.68}}, {"line": "N 1s", "atom": "N13", "which_is": "surface N bonded to 3 Al, and to C of the species", "atoms_like_it_with_itself": 1, "bond_lengths_ang": {"Al": [1.91, 1.93, 1.98], "species C": [1.4]}, "height_over_the_clean_face's_outermost_heavy_atom_ang": 0.0, "binding_energy_eV": {"r²SCAN": 402.64, "HSE06": 402.69, "PBEsol": 402.81}, "shifts": [{"from": "the substrate's own line", "eV": {"r²SCAN": 1.53, "HSE06": 1.57, "PBEsol": 1.45}, "initial-state_part_in_r²SCAN_eV": 1.39, "final-state_part_in_r²SCAN_eV": 0.14}], "in_r²SCAN": {"bader_charge_without_and_with_the_hole_e": [-1.97, -1.58], "correction_for_the_hole's_images_already_included_eV": 3.68}}], "agreement_of_the_functionals": {"shifts_whose_sign_they_agree_on": 4, "shifts_whose_sign_they_disagree_on": 0, "their_mean_span": "0.13 eV, or 10% of the shifts' mean size"}, "clean_face's_top_atoms'_binding_energies_in_r²SCAN_eV": ["N bonded to 3 Al, 0.0 Å deep: 400.17", "Al bonded to 3 N, 0.2 Å deep: 78.31", "Al bonded to 4 N, 0.8 Å deep: 77.14", "N bonded to 4 Al, 0.8 Å deep: 401.69"], "structure": {"about": "In Å, with z along the outward normal. The atoms with lines are numbered, and the rest of the species and the slab's nearest atoms follow.", "cell_ang": [[10.556, 0.0, 0.0], [-4.685, 8.773, 0.0], [0.0, 0.0, 25.0]], "atoms": ["W1 0.00 0.00 0.00", "O2 2.47 2.34 -3.14", "C3 -0.54 1.44 -1.61", "O4 -1.12 2.58 -1.48", "O5 -1.56 -2.44 -1.15", "C6 2.00 0.23 -0.63", "O7 0.99 -1.99 2.28", "O8 0.26 2.33 2.22", "C9 -1.95 0.27 0.49", "Al10 -2.17 -2.12 -2.96", "N11 3.07 0.46 -1.08", "Al12 0.56 -0.73 -2.88", "N13 -0.29 1.00 -2.92", "C -0.81 -1.56 -0.81", "O -3.06 0.46 0.70", "C 0.64 -1.27 1.46", "C 0.23 1.54 1.41", "Al 0.83 2.24 -3.86", "N -3.01 -0.54 -2.96", "Al 3.57 3.66 -3.76", "Al 3.31 0.73 -2.93", "N -0.48 -1.98 -3.76", "N 2.19 -0.51 -3.74", "N -3.22 -3.47 -3.73", "Al -1.74 3.67 -2.90", "Al -2.03 0.70 -3.81", "N -5.93 -4.91 -3.79", "N -2.83 2.39 -3.79", "N 3.79 3.14 -5.58", "N 1.06 1.66 -5.60", "N 4.95 0.94 -3.75", "Al -4.67 -0.73 -3.70", "Al -0.77 -1.46 -5.57", "Al -3.51 -2.90 -5.59", "Al -1.58 6.55 -3.68", "Al -4.26 5.09 -3.68", "N 5.17 3.82 -2.95", "N -1.65 0.22 -5.59", "Al 1.95 -0.02 -5.58", "Al -4.96 -3.49 -3.15", "N -2.61 5.25 -2.91"]}, "run_times": ["the ground state of a slab in VASP, in PBEsol and then r²SCAN and then HSE06, with its answer to a field (109 atoms): 1,282 s on 16 vCPUs (AMD EPYC).", "a core hole of a slab in VASP, in PBEsol and then r²SCAN and then HSE06, 13 runs (109 atoms): 443 to 838 s each on 16 vCPUs (AMD EPYC, Intel Xeon)."]}